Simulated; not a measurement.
{"formula": "Co2Pt9Cu", "space_group": "P4/mmm", "property": "relaxed structure and formation energy", "method": {"name": "r²SCAN", "program": "our DFT code", "known_error": "On magnetic metals in our tests, it missed measured formation enthalpies by 0.08 eV per atom and volumes by 2% on average. Its competing phases and elements may have used any of our builds. Put on one zero, their energies agreed within 0.13 meV per atom in nine of ten, but about one magnetic run in fifty ended in another state."}, "notes": ["A learned potential took the relaxation's first steps, and DFT finished it. No distortion of lower symmetry was looked for, except any that an order of spins or orbitals brings, so the crystal may be unstable against one.", "The values with spin–orbit coupling rest on a further run, with no atom moved and the spins started along c. All the others leave it out. In our tests on six compounds, our DFT code and VASP differed by 0.01 eV per atom on average in the coupling's effect on the formation energy.", "The hull is built from a list of measured and predicted phases of these elements, in the same method. Most of those were relaxed by a learned potential and then loosely by DFT, which in a few left the potential's cell as it was.", "In our tests the cohesive energies of 22 transition metals missed by 0.4 eV per atom on average, and a compound carries its elements' errors in proportion.", "The states at the Fermi level are averaged over about 0.1 eV.", "A label such as Pt1 counts that element's sites, in the structure's order.", "The formation energy is relative to ferromagnetic fcc Co (lower in r²SCAN than its usual form), fcc Pt and fcc Cu.", "Our list of phases has no other structure of this formula, so none was compared.", "r²SCAN puts the magnetic metals Cr, Fe and Co too low in energy beside many of their compounds, so one that has been made can seem unstable, most of all where that element is among its competing phases. In our tests, the formation energies of CoSb, Co₂P, Zr₂Co, HfCo₂, FeGe, FeSi and Cr₃Si lay about 0.1 to 0.2 eV per atom above measured ones, but those of Pt's alloys with Cr or Fe (CrPt₃, FePt, FePt₃ and Fe₃Pt) lay about as far below.", "r²SCAN can give a metal moments that are too large, or that the real one lacks, and can choose the wrong order."], "values": {"formation_energy_eV_per_atom": -0.134, "energy_above_hull_meV_per_atom": 1, "cohesive_energy_eV_per_atom": 5.51, "band_gap_eV": 0.0, "states_at_fermi_level_per_eV_per_atom": 0.9, "unenhanced_sommerfeld_coefficient_mJ_per_K2_per_mol_of_atoms": 2.12, "density_g_per_cm3": 18.53, "volume_Å3_per_atom": 14.47, "magnetic_order": "antiferromagnetic", "kind_of_order_is_decided_in_this_method": true, "net_moment_μB_per_formula_unit": 0.0, "formation_energy_with_spin_orbit_eV_per_atom": -0.122, "band_gap_with_spin_orbit_eV": 0.0, "states_at_fermi_level_with_spin_orbit_per_eV_per_atom": 0.86, "dimensions_of_bonding": 3, "is_polar": false, "nearest_neighbours_Å": {"Co–Pt": 2.72, "Pt–Cu": 2.73, "Pt–Pt": 2.73}, "neighbours": {"Co": "12 Pt (4 at 2.72, 4 at 2.73 and 4 at 2.75 Å) [cuboctahedron]", "Pt1": "4 Cu at 2.73 Å and 8 Pt at 2.74 Å [cuboctahedron]", "Pt2": "8 Pt at 2.73 Å and 4 Co at 2.75 Å [cuboctahedron]", "Pt3": "4 Co at 2.73 Å and 8 Pt (4 at 2.73 and 4 at 2.74 Å) [cuboctahedron]", "Pt4": "2 Co at 2.72 Å, 8 Pt (4 at 2.73 and 4 at 2.74 Å) and 2 Cu at 2.74 Å [cuboctahedron]", "Cu": "12 Pt (4 at 2.73 and 8 at 2.74 Å) [cuboctahedron]"}, "shortest_distances_of_other_pairs_Å": {"Co–Cu": 3.85, "Co–Co": 3.87, "Cu–Cu": 3.87}, "lowest_mixture_of_other_formulas": [{"formula": "Co3Pt12Cu", "space_group": "P4/mmm", "share_of_atoms": 0.889, "formation_energy_eV_per_atom": -0.135, "structure_is_from": "Alexandria"}, {"formula": "Pt3Cu", "space_group": "Cmmm", "share_of_atoms": 0.111, "formation_energy_eV_per_atom": -0.141, "structure_is_from": "Alexandria"}], "energy_above_that_mixture_meV_per_atom": 1}, "structure": {"cell": {"a": 3.866, "c": 11.617}, "sites": [["Co", "2g", 0, 0, 0.3317], ["Pt", "1c", 0.5, 0.5, 0], ["Pt", "2e", 0, 0.5, 0.5], ["Pt", "2h", 0.5, 0.5, 0.3336], ["Pt", "4i", 0, 0.5, 0.167], ["Cu", "1a", 0, 0, 0]], "relaxed_in": "r²SCAN", "before_relaxation": {"source": "a calculated one from the Alexandria database", "space_group": "P4/mmm", "cell": {"a": 3.897, "c": 11.679}, "sites": [["Co", "2g", 0, 0, 0.3314], ["Pt", "1c", 0.5, 0.5, 0], ["Pt", "2e", 0, 0.5, 0.5], ["Pt", "2h", 0.5, 0.5, 0.3343], ["Pt", "4i", 0, 0.5, 0.1683], ["Cu", "1a", 0, 0, 0]]}}, "notes_on_the_results": {"notes": ["The relaxed crystal is itself among the listed phases, one from Alexandria."]}, "run_times": {"relaxation_and_ground_state": ["The learned potential PET-OMat, first guess at the structure, which DFT may not use (12 atoms): 8 s on 4 vCPUs (AMD EPYC).", "Our DFT code, r²SCAN single point, 4 runs (12 atoms): from 15 s (50 k-points, spin-polarised) to 85 s (256 k-points, spin-polarised, light settings) on 4 vCPUs (Intel Xeon), summing to 2.5 min.", "Our DFT code, r²SCAN single point, 13 runs (spin-polarised): from 20 s (12 atoms, 486 k-points) to 93 s (24 atoms, 270 k-points) on 16 vCPUs (Intel Xeon), summing to 8.3 min.", "Our DFT code, r²SCAN relaxation, 4 runs (spin-polarised): from 23 s (12 atoms, 486 k-points, 4 steps) to 3.8 min (24 atoms, 270 k-points, 4 steps) on 16 vCPUs, summing to 5.7 min.", "Our DFT code, r²SCAN single point with band energies (24 atoms, 270 k-points, bands at 120 k-points, spin-polarised): 2.7 min on 16 vCPUs (Intel Xeon).", "Our DFT code, r²SCAN single point with density of states (24 atoms, 72 k-points, 576-point k-mesh for the density of states, spin-polarised): 95 s on 16 vCPUs (Intel Xeon).", "Our DFT code, r²SCAN+SOC single point with density of states (24 atoms, 72 k-points, 576-point k-mesh for the density of states): 8.6 min on 16 vCPUs (Intel Xeon).", "Together these used 7.4 vCPU-hours."]}}